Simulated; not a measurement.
{"material": "amorphous Si₀.₆Al₀.₄O₁.₁N₀.₄₇ on GaN", "family": "amorphous insulators on GaN and silicon carbide", "design": {"channel": "GaN", "host": "Si", "guest": "Al", "share": 0.4, "nitrogen": 0.3}, "what": "one periodic stack of amorphous Si₀.₆Al₀.₄O₁.₁N₀.₄₇ and GaN(0001), with two interfaces", "formula": "Al20Ga120H18N146O60Si30", "method": "Quenched from the melt with the learned potential PET-MAD, and partly relaxed in r²SCAN with the channel's inner planes held. The barriers use this stack's line-up, HSE06 edges for the channel, and dielectric-dependent PBE0 edges for the vibrating glass. The channel is two mirrored halves, whose backs are capped with hydrogen and face each other across a gap.", "check_against_measurements": {"summary": "Barriers for holes were compared with 18 photoemission values from three groups, mostly of simple oxides on GaN. A change of insulator within one group's values was 0.63 eV off, against 1.03 eV for predicting no change, but among the metal oxides alone it was hardly better than predicting no change. Barriers for electrons failed the same check (1.6 eV off, no better than no change), and oxynitrides, the interface's own dipole and the other properties are unchecked.", "properties": {"barrier for holes": {"bar": "missed, with an error in a change of 0.63 eV, where 0.5 was allowed and predicting no change gives 1.03", "least_change_taken_as_resolved": "0.65 eV"}}, "failed": {"barrier for electrons": "an error in a change of 1.63 eV, against a bar of 0.50 and 1.60 for predicting no change"}}, "known_limit": "Against 12 measured cases on GaN and SiC, ten of this method's conduction edges were within about 0.8 eV, as often high as low. MgO's was about 3 eV too low, and that of an oxide of Al and Ti 1.5 eV too high. So a change in the barrier for electrons between insulators was no better than predicting none.", "caveats": ["By our own rule, a cell is partly crystallised if its cations' strongest Bragg peak is over half a perfect crystal's. Glassy ones have 0.15 to 0.4 of it, and some lie between.", "The hybrid's gaps of these glasses can miss those of real films by about 2 eV either way. Silica's is 9.9 eV against a measured 8.9 (Afanas'ev and Stesmans, 2000), and MgO's barriers on GaN are 2.3 eV for holes and 0.1 for electrons, against a measured 1.2 and 2.8 (Supardan and colleagues, 2019)."], "against_photoemission": "This very pair wasn't compared. In the check's SiO₂ on GaN, the barrier for holes is within 0.1 eV of the median of 2 series of measurements (whose values span 1.2 eV). Nitrogen moves the valence edge, and this design may miss by another amount.", "quench_ps": 13.8, "partly_crystallised": false, "strongest_bragg_peak_of_the_cations": 0.196, "barriers_ev": {"electrons": 3.125, "holes": 0.003}, "r2scan_gap_at_one_k_point_ev": 0.431, "largest_force_left_ev_angstrom": 0.063, "structure_from_learned_potential": {"lattice_angstrom": [[9.567, 5.524, 0.0], [-9.567, 5.524, 0.0], [0.0, 0.0, 45.546]], "sites_fractional": [["Ga", 0.0029, 0.5001, 0.6156], ["Ga", 0.1626, 0.8298, 0.6138], ["Ga", 0.9995, 0.998, 0.614], ["Ga", 0.1639, 0.3347, 0.6143], ["Ga", 0.3318, 0.6741, 0.6165], ["Ga", 0.3297, 0.1706, 0.6142], ["Ga", 0.4999, 0.5018, 0.6158], ["Ga", 0.6655, 0.8334, 0.6129], ["Ga", 0.5049, 0.0023, 0.6148], ["Ga", 0.6688, 0.3369, 0.6199], ["Ga", 0.8334, 0.6674, 0.6121], ["Ga", 0.8391, 0.1714, 0.6172], ["N", 0.1663, 0.6675, 0.6002], ["N", 0.3347, 0.0017, 0.6044], ["N", 0.1643, 0.1687, 0.6003], ["N", 0.3337, 0.5045, 0.6037], ["N", 0.5016, 0.8377, 0.6007], ["N", 0.5024, 0.3357, 0.6025], ["N", 0.6643, 0.6656, 0.6008], ["N", 0.8323, 0.0013, 0.6022], ["N", 0.6686, 0.1708, 0.6037], ["N", 0.8328, 0.4985, 0.6028], ["N", 0.9993, 0.8323, 0.5993], ["N", 0.9991, 0.3329, 0.6003], ["Ga", 0.1664, 0.6661, 0.5583], ["Ga", 0.3334, 0.0001, 0.559], ["Ga", 0.1661, 0.1672, 0.5581], ["Ga", 0.3333, 0.5008, 0.5594], ["Ga", 0.4996, 0.8336, 0.5581], ["Ga", 0.5016, 0.3342, 0.5594], ["Ga", 0.666, 0.6661, 0.558], ["Ga", 0.8336, 0.0011, 0.5589], ["Ga", 0.6678, 0.1682, 0.5597], ["Ga", 0.8333, 0.4987, 0.5593], ["Ga", 0.0001, 0.8335, 0.5575], ["Ga", 0.9997, 0.3331, 0.5583], ["N", 0.0, 0.5, 0.5449], ["N", 0.1667, 0.8333, 0.5449], ["N", 0.0, 0.0, 0.5449], ["N", 0.1667, 0.3333, 0.5449], ["N", 0.3333, 0.6667, 0.5449], ["N", 0.3333, 0.1667, 0.5449], ["N", 0.5, 0.5, 0.5449], ["N", 0.6667, 0.8333, 0.5449], ["N", 0.5, 0.0, 0.5449], ["N", 0.6667, 0.3333, 0.5449], ["N", 0.8333, 0.6667, 0.5449], ["N", 0.8333, 0.1667, 0.5449], ["Ga", 0.0, 0.5, 0.502], ["Ga", 0.1667, 0.8333, 0.502], ["Ga", 0.0, 0.0, 0.502], ["Ga", 0.1667, 0.3333, 0.502], ["Ga", 0.3333, 0.6667, 0.502], ["Ga", 0.3333, 0.1667, 0.502], ["Ga", 0.5, 0.5, 0.502], ["Ga", 0.6667, 0.8333, 0.502], ["Ga", 0.5, 0.0, 0.502], ["Ga", 0.6667, 0.3333, 0.502], ["Ga", 0.8333, 0.6667, 0.502], ["Ga", 0.8333, 0.1667, 0.502], ["N", 0.1667, 0.6667, 0.4879], ["N", 0.3333, 1.0, 0.4879], ["N", 0.1667, 0.1667, 0.4879], ["N", 0.3333, 0.5, 0.4879], ["N", 0.5, 0.8333, 0.4879], ["N", 0.5, 0.3333, 0.4879], ["N", 0.6667, 0.6667, 0.4879], ["N", 0.8333, 1.0, 0.4879], ["N", 0.6667, 0.1667, 0.4879], ["N", 0.8333, 0.5, 0.4879], ["N", 0.0, 0.8333, 0.4879], ["N", 1.0, 0.3333, 0.4879], ["Ga", 0.1667, 0.6667, 0.445], ["Ga", 0.3333, 1.0, 0.445], ["Ga", 0.1667, 0.1667, 0.445], ["Ga", 0.3333, 0.5, 0.445], ["Ga", 0.5, 0.8333, 0.445], ["Ga", 0.5, 0.3333, 0.445], ["Ga", 0.6667, 0.6667, 0.445], ["Ga", 0.8333, 1.0, 0.445], ["Ga", 0.6667, 0.1667, 0.445], ["Ga", 0.8333, 0.5, 0.445], ["Ga", 0.0, 0.8333, 0.445], ["Ga", 1.0, 0.3333, 0.445], ["N", 0.0, 0.5, 0.4309], ["N", 0.1667, 0.8333, 0.4309], ["N", 0.0, 0.0, 0.4309], ["N", 0.1667, 0.3333, 0.4309], ["N", 0.3333, 0.6667, 0.4309], ["N", 0.3333, 0.1667, 0.4309], ["N", 0.5, 0.5, 0.4309], ["N", 0.6667, 0.8333, 0.4309], ["N", 0.5, 0.0, 0.4309], ["N", 0.6667, 0.3333, 0.4309], ["N", 0.8333, 0.6667, 0.4309], ["N", 0.8333, 0.1667, 0.4309], ["Ga", 0.0, 0.5, 0.3879], ["Ga", 0.1667, 0.8333, 0.3879], ["Ga", 0.0, 0.0, 0.3879], ["Ga", 0.1667, 0.3333, 0.3879], ["Ga", 0.3333, 0.6667, 0.3879], ["Ga", 0.3333, 0.1667, 0.3879], ["Ga", 0.5, 0.5, 0.3879], ["Ga", 0.6667, 0.8333, 0.3879], ["Ga", 0.5, 0.0, 0.3879], ["Ga", 0.6667, 0.3333, 0.3879], ["Ga", 0.8333, 0.6667, 0.3879], ["Ga", 0.8333, 0.1667, 0.3879], ["N", 0.1667, 0.6667, 0.3739], ["N", 0.3333, 1.0, 0.3739], ["N", 0.1667, 0.1667, 0.3739], ["N", 0.3333, 0.5, 0.3739], ["N", 0.5, 0.8333, 0.3739], ["N", 0.5, 0.3333, 0.3739], ["N", 0.6667, 0.6667, 0.3739], ["N", 0.8333, 1.0, 0.3739], ["N", 0.6667, 0.1667, 0.3739], ["N", 0.8333, 0.5, 0.3739], ["N", 0.0, 0.8333, 0.3739], ["N", 1.0, 0.3333, 0.3739], ["H", 0.3333, 1.0, 0.3515], ["H", 0.1667, 0.1667, 0.3515], ["H", 0.3333, 0.5, 0.3515], ["H", 0.5, 0.8333, 0.3515], ["H", 0.6667, 0.6667, 0.3515], ["H", 0.6667, 0.1667, 0.3515], ["H", 0.8333, 0.5, 0.3515], ["H", 0.0, 0.8333, 0.3515], ["H", 1.0, 0.3333, 0.3515], ["Ga", 0.0031, 0.505, 0.9988], ["Ga", 0.169, 0.8349, 0.9974], ["Ga", 0.9935, 0.9907, 0.001], ["Ga", 0.1599, 0.3197, 0.0002], ["Ga", 0.3397, 0.6614, 0.9955], ["Ga", 0.3353, 0.1607, 0.9997], ["Ga", 0.4999, 0.4935, 0.0014], ["Ga", 0.6658, 0.8322, 0.0019], ["Ga", 0.5015, 0.9953, 0.9989], ["Ga", 0.6688, 0.3272, 0.0003], ["Ga", 0.8322, 0.6637, 0.999], ["Ga", 0.8306, 0.1635, 0.0007], ["N", 0.176, 0.669, 0.0118], ["N", 0.3362, 0.9965, 0.0139], ["N", 0.1645, 0.1581, 0.0136], ["N", 0.3282, 0.49, 0.0118], ["N", 0.497, 0.8264, 0.014], ["N", 0.5009, 0.3297, 0.0145], ["N", 0.6633, 0.6625, 0.0141], ["N", 0.8311, 0.9982, 0.0155], ["N", 0.6649, 0.1618, 0.0155], ["N", 0.8331, 0.4982, 0.0134], ["N", 0.9996, 0.8272, 0.014], ["N", 0.0015, 0.3345, 0.0127], ["Ga", 0.1692, 0.6682, 0.0555], ["Ga", 0.3339, 0.9991, 0.0565], ["Ga", 0.1668, 0.1654, 0.0569], ["Ga", 0.3326, 0.4997, 0.0563], ["Ga", 0.4989, 0.8326, 0.0567], ["Ga", 0.5002, 0.3323, 0.0572], ["Ga", 0.6668, 0.6663, 0.0572], ["Ga", 0.833, 0.0001, 0.0577], ["Ga", 0.6658, 0.1656, 0.0574], ["Ga", 0.8332, 0.4998, 0.0566], ["Ga", 0.0006, 0.8322, 0.0567], ["Ga", 1.0, 0.334, 0.0566], ["N", 0.0, 0.5, 0.0711], ["N", 0.1667, 0.8333, 0.0711], ["N", 0.0, 0.0, 0.0711], ["N", 0.1667, 0.3333, 0.0711], ["N", 0.3333, 0.6667, 0.0711], ["N", 0.3333, 0.1667, 0.0711], ["N", 0.5, 0.5, 0.0711], ["N", 0.6667, 0.8333, 0.0711], ["N", 0.5, 0.0, 0.0711], ["N", 0.6667, 0.3333, 0.0711], ["N", 0.8333, 0.6667, 0.0711], ["N", 0.8333, 0.1667, 0.0711], ["Ga", 0.0, 0.5, 0.114], ["Ga", 0.1667, 0.8333, 0.114], ["Ga", 0.0, 0.0, 0.114], ["Ga", 0.1667, 0.3333, 0.114], ["Ga", 0.3333, 0.6667, 0.114], ["Ga", 0.3333, 0.1667, 0.114], ["Ga", 0.5, 0.5, 0.114], ["Ga", 0.6667, 0.8333, 0.114], ["Ga", 0.5, 0.0, 0.114], ["Ga", 0.6667, 0.3333, 0.114], ["Ga", 0.8333, 0.6667, 0.114], ["Ga", 0.8333, 0.1667, 0.114], ["N", 0.1667, 0.6667, 0.1281], ["N", 0.3333, 1.0, 0.1281], ["N", 0.1667, 0.1667, 0.1281], ["N", 0.3333, 0.5, 0.1281], ["N", 0.5, 0.8333, 0.1281], ["N", 0.5, 0.3333, 0.1281], ["N", 0.6667, 0.6667, 0.1281], ["N", 0.8333, 1.0, 0.1281], ["N", 0.6667, 0.1667, 0.1281], ["N", 0.8333, 0.5, 0.1281], ["N", 0.0, 0.8333, 0.1281], ["N", 1.0, 0.3333, 0.1281], ["Ga", 0.1667, 0.6667, 0.1711], ["Ga", 0.3333, 1.0, 0.1711], ["Ga", 0.1667, 0.1667, 0.1711], ["Ga", 0.3333, 0.5, 0.1711], ["Ga", 0.5, 0.8333, 0.1711], ["Ga", 0.5, 0.3333, 0.1711], ["Ga", 0.6667, 0.6667, 0.1711], ["Ga", 0.8333, 1.0, 0.1711], ["Ga", 0.6667, 0.1667, 0.1711], ["Ga", 0.8333, 0.5, 0.1711], ["Ga", 0.0, 0.8333, 0.1711], ["Ga", 1.0, 0.3333, 0.1711], ["N", 0.0, 0.5, 0.1851], ["N", 0.1667, 0.8333, 0.1851], ["N", 0.0, 0.0, 0.1851], ["N", 0.1667, 0.3333, 0.1851], ["N", 0.3333, 0.6667, 0.1851], ["N", 0.3333, 0.1667, 0.1851], ["N", 0.5, 0.5, 0.1851], ["N", 0.6667, 0.8333, 0.1851], ["N", 0.5, 0.0, 0.1851], ["N", 0.6667, 0.3333, 0.1851], ["N", 0.8333, 0.6667, 0.1851], ["N", 0.8333, 0.1667, 0.1851], ["Ga", 0.0, 0.5, 0.2281], ["Ga", 0.1667, 0.8333, 0.2281], ["Ga", 0.0, 0.0, 0.2281], ["Ga", 0.1667, 0.3333, 0.2281], ["Ga", 0.3333, 0.6667, 0.2281], ["Ga", 0.3333, 0.1667, 0.2281], ["Ga", 0.5, 0.5, 0.2281], ["Ga", 0.6667, 0.8333, 0.2281], ["Ga", 0.5, 0.0, 0.2281], ["Ga", 0.6667, 0.3333, 0.2281], ["Ga", 0.8333, 0.6667, 0.2281], ["Ga", 0.8333, 0.1667, 0.2281], ["N", 0.1667, 0.6667, 0.2421], ["N", 0.3333, 1.0, 0.2421], ["N", 0.1667, 0.1667, 0.2421], ["N", 0.3333, 0.5, 0.2421], ["N", 0.5, 0.8333, 0.2421], ["N", 0.5, 0.3333, 0.2421], ["N", 0.6667, 0.6667, 0.2421], ["N", 0.8333, 1.0, 0.2421], ["N", 0.6667, 0.1667, 0.2421], ["N", 0.8333, 0.5, 0.2421], ["N", 0.0, 0.8333, 0.2421], ["N", 1.0, 0.3333, 0.2421], ["H", 0.3333, 1.0, 0.2645], ["H", 0.1667, 0.1667, 0.2645], ["H", 0.3333, 0.5, 0.2645], ["H", 0.5, 0.8333, 0.2645], ["H", 0.6667, 0.6667, 0.2645], ["H", 0.6667, 0.1667, 0.2645], ["H", 0.8333, 0.5, 0.2645], ["H", 0.0, 0.8333, 0.2645], ["H", 1.0, 0.3333, 0.2645], ["O", 0.1046, 0.7821, 0.6537], ["O", 0.0546, 0.3832, 0.706], ["O", 0.3404, 0.0101, 0.9112], ["O", 0.5139, 0.7848, 0.7041], ["O", 0.6447, 0.5728, 0.81], ["N", 0.0403, 0.4972, 0.6552], ["Al", 0.8331, 0.1611, 0.8888], ["O", 0.0165, 0.7668, 0.75], ["O", 0.8201, 0.8412, 0.9113], ["O", 0.1256, 0.6765, 0.9072], ["N", 0.734, 0.0259, 0.8079], ["Si", 0.3152, 0.4579, 0.8766], ["O", 0.7047, 0.87, 0.7538], ["O", 0.7755, 0.519, 0.7082], ["O", 0.9941, 0.1789, 0.9114], ["O", 0.2173, 0.5167, 0.7533], ["O", 0.7548, 0.2267, 0.7742], ["O", 0.5467, 0.3335, 0.9113], ["O", 0.6734, 0.8366, 0.9587], ["Si", 0.4533, 0.7893, 0.8755], ["O", 0.2547, 0.9997, 0.7078], ["Si", 0.7281, 0.3716, 0.6933], ["O", 0.8848, 0.3037, 0.8644], ["O", 0.1329, 0.3048, 0.6564], ["O", 0.9824, 0.799, 0.7005], ["N", 0.407, 0.14, 0.8572], ["O", 0.6993, 0.4157, 0.7673], ["N", 0.2511, 0.1789, 0.7543], ["O", 0.0177, 0.5693, 0.9612], ["Si", 0.5023, 0.3083, 0.9472], ["Al", 0.6706, 0.6723, 0.6709], ["O", 0.5613, 0.0156, 0.742], ["Al", 0.8193, 0.7224, 0.8013], ["O", 0.666, 0.2295, 0.826], ["Si", 0.2986, 0.6296, 0.7811], ["Al", 0.8567, 0.6899, 0.7287], ["O", 0.0488, 0.0795, 0.8322], ["Al", 0.7455, 0.1343, 0.7401], ["O", 0.4111, 0.7741, 0.765], ["N", 0.5379, 0.989, 0.9576], ["Si", 0.0088, 0.5487, 0.9268], ["Al", 0.064, 0.1274, 0.7469], ["O", 0.0213, 0.3039, 0.8154], ["N", 0.1516, 0.665, 0.7116], ["Si", 0.1223, 0.2458, 0.8278], ["O", 0.1472, 0.9163, 0.8675], ["Si", 0.124, 0.341, 0.9244], ["N", 0.8628, 0.2018, 0.6585], ["Al", 0.0483, 0.6411, 0.8169], ["N", 0.641, 0.2938, 0.9591], ["Si", 0.529, 0.8409, 0.9431], ["N", 0.0661, 0.5756, 0.8517], ["Al", 0.4049, 0.1103, 0.8172], ["N", 0.4051, 0.6673, 0.9547], ["Si", 0.7282, 0.114, 0.6817], ["O", 0.8313, 0.7096, 0.6531], ["Si", 0.6535, 0.1163, 0.8029], ["O", 0.5615, 0.6171, 0.9125], ["N", 0.4527, 0.4585, 0.8592], ["N", 0.5541, 0.8562, 0.9062], ["O", 0.2449, 0.3011, 0.803], ["O", 0.6196, 0.7892, 0.6538], ["N", 0.3417, 0.7374, 0.6553], ["Al", 0.503, 0.5947, 0.8309], ["O", 0.3858, 0.5936, 0.8046], ["Al", 0.496, 0.3228, 0.869], ["O", 0.75, 0.0088, 0.7047], ["Si", 0.3123, 0.9867, 0.8758], ["Al", 0.1624, 0.8277, 0.7252], ["O", 0.6906, 0.3911, 0.8696], ["O", 0.7536, 0.6575, 0.7631], ["O", 0.7937, 0.0142, 0.867], ["Si", 0.6236, 0.5034, 0.7763], ["Si", 0.4318, 0.9302, 0.7653], ["O", 0.8171, 0.1838, 0.9613], ["Si", 0.8322, 0.3987, 0.7754], ["N", 0.9456, 0.9754, 0.9609], ["O", 0.5279, 0.5106, 0.6584], ["N", 0.9959, 0.7744, 0.8113], ["N", 0.7384, 0.2362, 0.7066], ["Al", 0.8327, 0.9818, 0.7805], ["O", 0.1363, 0.1518, 0.7075], ["Al", 0.4783, 0.3351, 0.6712], ["Si", 0.435, 0.5466, 0.9354], ["Si", 0.1969, 0.6761, 0.8753], ["O", 0.178, 0.8883, 0.9589], ["O", 0.5794, 0.9979, 0.6631], ["N", 0.0273, 0.9867, 0.6539], ["Si", 0.4992, 0.8219, 0.6704], ["O", 0.9063, 0.1329, 0.7517], ["Si", 0.0174, 0.3502, 0.671], ["Al", 0.0919, 0.9474, 0.8347], ["O", 0.4269, 0.2809, 0.7067], ["Al", 0.0525, 0.4045, 0.8479], ["O", 0.8076, 0.6881, 0.96], ["O", 0.3189, 0.2163, 0.6534], ["Al", 0.7966, 0.3697, 0.8435], ["N", 0.1652, 0.3392, 0.8604], ["O", 0.9904, 0.9742, 0.7699], ["O", 0.7993, 0.8567, 0.8148], ["Al", 0.1638, 0.6657, 0.6722], ["O", 0.2248, 0.0075, 0.8071], ["N", 0.7091, 0.1976, 0.91], ["Si", 0.8147, 0.8249, 0.9465], ["O", 0.8823, 0.4686, 0.8084], ["N", 0.4825, 0.0214, 0.7968], ["O", 0.953, 0.4603, 0.7509], ["Al", 0.1449, 0.1554, 0.6691], ["Al", 0.6599, 0.7785, 0.8941], ["O", 0.4881, 0.4532, 0.9579], ["O", 0.8516, 0.4932, 0.9141], ["O", 0.0438, 0.4234, 0.9197], ["Si", 0.6665, 0.8479, 0.7205], ["Si", 0.9925, 0.8307, 0.6665], ["O", 0.1767, 0.6535, 0.794], ["Si", 0.2535, 0.0234, 0.9382], ["O", 0.1465, 0.0649, 0.9209], ["N", 0.6418, 0.3367, 0.6612], ["N", 0.5859, 0.7749, 0.8526], ["Si", 0.0401, 0.0984, 0.9375], ["O", 0.7202, 0.7399, 0.7071], ["O", 0.2728, 0.9052, 0.7575], ["N", 0.2944, 0.4193, 0.9148], ["O", 0.4683, 0.4452, 0.7641], ["N", 0.3519, 0.1715, 0.9582], ["Si", 0.7274, 0.9269, 0.8368], ["Si", 0.6705, 0.1574, 0.947], ["Si", 0.7113, 0.3523, 0.9047], ["Si", 0.1002, 0.5148, 0.7309], ["O", 0.4622, 0.2699, 0.7986], ["N", 0.3196, 0.6176, 0.8756], ["Si", 0.2862, 0.15, 0.7201], ["Al", 0.1098, 0.8945, 0.779], ["O", 0.1187, 0.2604, 0.9562], ["Si", 0.3514, 0.2934, 0.7804], ["N", 0.3374, 0.8458, 0.8668]]}, "structure_after_r2scan": {"lattice_angstrom": [[9.567, 5.524, 0.0], [-9.567, 5.524, 0.0], [0.0, 0.0, 45.546]], "sites_fractional": [["Ga", 0.0042, 0.5008, 0.6166], ["Ga", 0.163, 0.8301, 0.6147], ["Ga", 0.0003, 0.9984, 0.615], ["Ga", 0.1642, 0.3348, 0.6152], ["Ga", 0.3326, 0.675, 0.6173], ["Ga", 0.3303, 0.1711, 0.615], ["Ga", 0.5007, 0.5021, 0.6165], ["Ga", 0.6658, 0.8333, 0.6136], ["Ga", 0.5056, 0.0022, 0.6158], ["Ga", 0.6691, 0.337, 0.6207], ["Ga", 0.834, 0.668, 0.613], ["Ga", 0.8398, 0.1723, 0.6181], ["N", 0.1673, 0.6686, 0.6006], ["N", 0.3351, 0.002, 0.6047], ["N", 0.165, 0.1693, 0.6007], ["N", 0.3342, 0.5046, 0.604], ["N", 0.5024, 0.8379, 0.6009], ["N", 0.5027, 0.3361, 0.6028], ["N", 0.665, 0.666, 0.6011], ["N", 0.8327, 0.0015, 0.6027], ["N", 0.6693, 0.1708, 0.604], ["N", 0.8337, 0.4993, 0.6032], ["N", 1.0, 0.8329, 0.5997], ["N", 0.0002, 0.3335, 0.6007], ["Ga", 0.1664, 0.6662, 0.5587], ["Ga", 0.3336, 0.0001, 0.5594], ["Ga", 0.1661, 0.1673, 0.5585], ["Ga", 0.3333, 0.5007, 0.5598], ["Ga", 0.4997, 0.8337, 0.5585], ["Ga", 0.5017, 0.3343, 0.5597], ["Ga", 0.6661, 0.6662, 0.5583], ["Ga", 0.8337, 0.0012, 0.5593], ["Ga", 0.6679, 0.1682, 0.5601], ["Ga", 0.8333, 0.4987, 0.5597], ["Ga", 0.0002, 0.8335, 0.5579], ["Ga", 0.9998, 0.3332, 0.5588], ["N", 0.0, 0.5, 0.5449], ["N", 0.1667, 0.8333, 0.5449], ["N", 0.0, 0.0, 0.5449], ["N", 0.1667, 0.3333, 0.5449], ["N", 0.3333, 0.6667, 0.5449], ["N", 0.3333, 0.1667, 0.5449], ["N", 0.5, 0.5, 0.5449], ["N", 0.6667, 0.8333, 0.5449], ["N", 0.5, 0.0, 0.5449], ["N", 0.6667, 0.3333, 0.5449], ["N", 0.8333, 0.6667, 0.5449], ["N", 0.8333, 0.1667, 0.5449], ["Ga", 0.0, 0.5, 0.502], ["Ga", 0.1667, 0.8333, 0.502], ["Ga", 0.0, 0.0, 0.502], ["Ga", 0.1667, 0.3333, 0.502], ["Ga", 0.3333, 0.6667, 0.502], ["Ga", 0.3333, 0.1667, 0.502], ["Ga", 0.5, 0.5, 0.502], ["Ga", 0.6667, 0.8333, 0.502], ["Ga", 0.5, 0.0, 0.502], ["Ga", 0.6667, 0.3333, 0.502], ["Ga", 0.8333, 0.6667, 0.502], ["Ga", 0.8333, 0.1667, 0.502], ["N", 0.1667, 0.6667, 0.4879], ["N", 0.3333, 1.0, 0.4879], ["N", 0.1667, 0.1667, 0.4879], ["N", 0.3333, 0.5, 0.4879], ["N", 0.5, 0.8333, 0.4879], ["N", 0.5, 0.3333, 0.4879], ["N", 0.6667, 0.6667, 0.4879], ["N", 0.8333, 1.0, 0.4879], ["N", 0.6667, 0.1667, 0.4879], ["N", 0.8333, 0.5, 0.4879], ["N", 0.0, 0.8333, 0.4879], ["N", 1.0, 0.3333, 0.4879], ["Ga", 0.1667, 0.6667, 0.445], ["Ga", 0.3333, 1.0, 0.445], ["Ga", 0.1667, 0.1667, 0.445], ["Ga", 0.3333, 0.5, 0.445], ["Ga", 0.5, 0.8333, 0.445], ["Ga", 0.5, 0.3333, 0.445], ["Ga", 0.6667, 0.6667, 0.445], ["Ga", 0.8333, 1.0, 0.445], ["Ga", 0.6667, 0.1667, 0.445], ["Ga", 0.8333, 0.5, 0.445], ["Ga", 0.0, 0.8333, 0.445], ["Ga", 1.0, 0.3333, 0.445], ["N", 0.0, 0.5, 0.4309], ["N", 0.1667, 0.8333, 0.4309], ["N", 0.0, 0.0, 0.4309], ["N", 0.1667, 0.3333, 0.4309], ["N", 0.3333, 0.6667, 0.4309], ["N", 0.3333, 0.1667, 0.4309], ["N", 0.5, 0.5, 0.4309], ["N", 0.6667, 0.8333, 0.4309], ["N", 0.5, 0.0, 0.4309], ["N", 0.6667, 0.3333, 0.4309], ["N", 0.8333, 0.6667, 0.4309], ["N", 0.8333, 0.1667, 0.4309], ["Ga", 0.0, 0.5, 0.3879], ["Ga", 0.1667, 0.8333, 0.3879], ["Ga", 0.0, 0.0, 0.3879], ["Ga", 0.1667, 0.3333, 0.3879], ["Ga", 0.3333, 0.6667, 0.3879], ["Ga", 0.3333, 0.1667, 0.3879], ["Ga", 0.5, 0.5, 0.3879], ["Ga", 0.6667, 0.8333, 0.3879], ["Ga", 0.5, 0.0, 0.3879], ["Ga", 0.6667, 0.3333, 0.3879], ["Ga", 0.8333, 0.6667, 0.3879], ["Ga", 0.8333, 0.1667, 0.3879], ["N", 0.1667, 0.6667, 0.3739], ["N", 0.3333, 1.0, 0.3739], ["N", 0.1667, 0.1667, 0.3739], ["N", 0.3333, 0.5, 0.3739], ["N", 0.5, 0.8333, 0.3739], ["N", 0.5, 0.3333, 0.3739], ["N", 0.6667, 0.6667, 0.3739], ["N", 0.8333, 1.0, 0.3739], ["N", 0.6667, 0.1667, 0.3739], ["N", 0.8333, 0.5, 0.3739], ["N", 0.0, 0.8333, 0.3739], ["N", 1.0, 0.3333, 0.3739], ["H", 0.3333, 1.0, 0.3515], ["H", 0.1667, 0.1667, 0.3515], ["H", 0.3333, 0.5, 0.3515], ["H", 0.5, 0.8333, 0.3515], ["H", 0.6667, 0.6667, 0.3515], ["H", 0.6667, 0.1667, 0.3515], ["H", 0.8333, 0.5, 0.3515], ["H", 0.0, 0.8333, 0.3515], ["H", 1.0, 0.3333, 0.3515], ["Ga", 0.0032, 0.5081, 0.9989], ["Ga", 0.1691, 0.8376, 0.9975], ["Ga", 0.9941, 0.9934, 0.0011], ["Ga", 0.1601, 0.3224, 0.0002], ["Ga", 0.3406, 0.6644, 0.9961], ["Ga", 0.3354, 0.1634, 0.9999], ["Ga", 0.5, 0.4956, 0.0017], ["Ga", 0.6664, 0.8343, 0.0021], ["Ga", 0.5026, 0.998, 0.9993], ["Ga", 0.6681, 0.3292, 0.0008], ["Ga", 0.833, 0.6663, 0.9992], ["Ga", 0.8305, 0.1659, 0.0009], ["N", 0.1764, 0.6719, 0.0121], ["N", 0.3367, 0.999, 0.0141], ["N", 0.1647, 0.1609, 0.0138], ["N", 0.3285, 0.4921, 0.0121], ["N", 0.4983, 0.8291, 0.0143], ["N", 0.5007, 0.332, 0.015], ["N", 0.6636, 0.6646, 0.0143], ["N", 0.8312, 0.0005, 0.0157], ["N", 0.6653, 0.1642, 0.0159], ["N", 0.8331, 0.5004, 0.0136], ["N", 0.0001, 0.8297, 0.0142], ["N", 0.0017, 0.3372, 0.0128], ["Ga", 0.1693, 0.6687, 0.0555], ["Ga", 0.334, 0.9994, 0.0564], ["Ga", 0.1667, 0.1657, 0.0568], ["Ga", 0.3323, 0.4997, 0.0563], ["Ga", 0.4991, 0.833, 0.0567], ["Ga", 0.5002, 0.3326, 0.0573], ["Ga", 0.6668, 0.6666, 0.0571], ["Ga", 0.8329, 0.0004, 0.0577], ["Ga", 0.6658, 0.1658, 0.0575], ["Ga", 0.8333, 0.5002, 0.0565], ["Ga", 0.0006, 0.8325, 0.0566], ["Ga", 0.0001, 0.3344, 0.0564], ["N", 0.0, 0.5, 0.0711], ["N", 0.1667, 0.8333, 0.0711], ["N", 0.0, 0.0, 0.0711], ["N", 0.1667, 0.3333, 0.0711], ["N", 0.3333, 0.6667, 0.0711], ["N", 0.3333, 0.1667, 0.0711], ["N", 0.5, 0.5, 0.0711], ["N", 0.6667, 0.8333, 0.0711], ["N", 0.5, 0.0, 0.0711], ["N", 0.6667, 0.3333, 0.0711], ["N", 0.8333, 0.6667, 0.0711], ["N", 0.8333, 0.1667, 0.0711], ["Ga", 0.0, 0.5, 0.114], ["Ga", 0.1667, 0.8333, 0.114], ["Ga", 0.0, 0.0, 0.114], ["Ga", 0.1667, 0.3333, 0.114], ["Ga", 0.3333, 0.6667, 0.114], ["Ga", 0.3333, 0.1667, 0.114], ["Ga", 0.5, 0.5, 0.114], ["Ga", 0.6667, 0.8333, 0.114], ["Ga", 0.5, 0.0, 0.114], ["Ga", 0.6667, 0.3333, 0.114], ["Ga", 0.8333, 0.6667, 0.114], ["Ga", 0.8333, 0.1667, 0.114], ["N", 0.1667, 0.6667, 0.1281], ["N", 0.3333, 1.0, 0.1281], ["N", 0.1667, 0.1667, 0.1281], ["N", 0.3333, 0.5, 0.1281], ["N", 0.5, 0.8333, 0.1281], ["N", 0.5, 0.3333, 0.1281], ["N", 0.6667, 0.6667, 0.1281], ["N", 0.8333, 1.0, 0.1281], ["N", 0.6667, 0.1667, 0.1281], ["N", 0.8333, 0.5, 0.1281], ["N", 0.0, 0.8333, 0.1281], ["N", 1.0, 0.3333, 0.1281], ["Ga", 0.1667, 0.6667, 0.1711], ["Ga", 0.3333, 1.0, 0.1711], ["Ga", 0.1667, 0.1667, 0.1711], ["Ga", 0.3333, 0.5, 0.1711], ["Ga", 0.5, 0.8333, 0.1711], ["Ga", 0.5, 0.3333, 0.1711], ["Ga", 0.6667, 0.6667, 0.1711], ["Ga", 0.8333, 1.0, 0.1711], ["Ga", 0.6667, 0.1667, 0.1711], ["Ga", 0.8333, 0.5, 0.1711], ["Ga", 0.0, 0.8333, 0.1711], ["Ga", 1.0, 0.3333, 0.1711], ["N", 0.0, 0.5, 0.1851], ["N", 0.1667, 0.8333, 0.1851], ["N", 0.0, 0.0, 0.1851], ["N", 0.1667, 0.3333, 0.1851], ["N", 0.3333, 0.6667, 0.1851], ["N", 0.3333, 0.1667, 0.1851], ["N", 0.5, 0.5, 0.1851], ["N", 0.6667, 0.8333, 0.1851], ["N", 0.5, 0.0, 0.1851], ["N", 0.6667, 0.3333, 0.1851], ["N", 0.8333, 0.6667, 0.1851], ["N", 0.8333, 0.1667, 0.1851], ["Ga", 0.0, 0.5, 0.2281], ["Ga", 0.1667, 0.8333, 0.2281], ["Ga", 0.0, 0.0, 0.2281], ["Ga", 0.1667, 0.3333, 0.2281], ["Ga", 0.3333, 0.6667, 0.2281], ["Ga", 0.3333, 0.1667, 0.2281], ["Ga", 0.5, 0.5, 0.2281], ["Ga", 0.6667, 0.8333, 0.2281], ["Ga", 0.5, 0.0, 0.2281], ["Ga", 0.6667, 0.3333, 0.2281], ["Ga", 0.8333, 0.6667, 0.2281], ["Ga", 0.8333, 0.1667, 0.2281], ["N", 0.1667, 0.6667, 0.2421], ["N", 0.3333, 1.0, 0.2421], ["N", 0.1667, 0.1667, 0.2421], ["N", 0.3333, 0.5, 0.2421], ["N", 0.5, 0.8333, 0.2421], ["N", 0.5, 0.3333, 0.2421], ["N", 0.6667, 0.6667, 0.2421], ["N", 0.8333, 1.0, 0.2421], ["N", 0.6667, 0.1667, 0.2421], ["N", 0.8333, 0.5, 0.2421], ["N", 0.0, 0.8333, 0.2421], ["N", 1.0, 0.3333, 0.2421], ["H", 0.3333, 1.0, 0.2645], ["H", 0.1667, 0.1667, 0.2645], ["H", 0.3333, 0.5, 0.2645], ["H", 0.5, 0.8333, 0.2645], ["H", 0.6667, 0.6667, 0.2645], ["H", 0.6667, 0.1667, 0.2645], ["H", 0.8333, 0.5, 0.2645], ["H", 0.0, 0.8333, 0.2645], ["H", 1.0, 0.3333, 0.2645], ["O", 0.1062, 0.7847, 0.6545], ["O", 0.0577, 0.3867, 0.7069], ["O", 0.3425, 0.0179, 0.9119], ["O", 0.5151, 0.7881, 0.7049], ["O", 0.6477, 0.5773, 0.8112], ["N", 0.0423, 0.4995, 0.6561], ["Al", 0.8332, 0.1683, 0.8888], ["O", 0.0194, 0.7712, 0.7511], ["O", 0.8221, 0.8471, 0.9116], ["O", 0.1283, 0.6853, 0.9084], ["N", 0.736, 0.0307, 0.8084], ["Si", 0.3173, 0.4654, 0.8774], ["O", 0.7066, 0.8724, 0.7546], ["O", 0.7764, 0.5196, 0.7091], ["O", 0.9933, 0.1858, 0.9121], ["O", 0.2184, 0.5207, 0.7545], ["O", 0.7588, 0.2325, 0.7752], ["O", 0.5487, 0.3401, 0.9117], ["O", 0.6752, 0.8411, 0.9593], ["Si", 0.456, 0.7963, 0.8762], ["O", 0.2545, 0.003, 0.709], ["Si", 0.7299, 0.3727, 0.694], ["O", 0.888, 0.315, 0.8656], ["O", 0.1335, 0.3053, 0.6571], ["O", 0.9811, 0.7997, 0.7014], ["N", 0.4098, 0.1481, 0.8581], ["O", 0.7003, 0.419, 0.7683], ["N", 0.2541, 0.1858, 0.7553], ["O", 0.0161, 0.5789, 0.9621], ["Si", 0.5027, 0.313, 0.9474], ["Al", 0.6716, 0.673, 0.6719], ["O", 0.565, 0.0193, 0.7431], ["Al", 0.8224, 0.727, 0.8024], ["O", 0.6682, 0.233, 0.8271], ["Si", 0.301, 0.6346, 0.7822], ["Al", 0.859, 0.6916, 0.73], ["O", 0.0515, 0.0866, 0.8337], ["Al", 0.7481, 0.1381, 0.7414], ["O", 0.4144, 0.779, 0.7662], ["N", 0.5398, 0.9929, 0.9584], ["Si", 0.0102, 0.5573, 0.9275], ["Al", 0.0664, 0.1315, 0.7481], ["O", 0.024, 0.3125, 0.8165], ["N", 0.1536, 0.6686, 0.7125], ["Si", 0.1238, 0.2527, 0.829], ["O", 0.1498, 0.9237, 0.8686], ["Si", 0.1251, 0.3473, 0.9245], ["N", 0.8643, 0.2042, 0.6593], ["Al", 0.0519, 0.6478, 0.8181], ["N", 0.6394, 0.2967, 0.9599], ["Si", 0.5308, 0.8452, 0.9435], ["N", 0.0689, 0.5839, 0.8531], ["Al", 0.4079, 0.1179, 0.818], ["N", 0.4084, 0.6723, 0.9559], ["Si", 0.7301, 0.1159, 0.6826], ["O", 0.832, 0.7107, 0.6537], ["Si", 0.6558, 0.1215, 0.8036], ["O", 0.5652, 0.6227, 0.914], ["N", 0.4563, 0.4678, 0.8606], ["N", 0.5577, 0.8615, 0.9069], ["O", 0.2465, 0.3074, 0.8041], ["O", 0.6203, 0.7894, 0.6544], ["N", 0.3435, 0.7397, 0.656], ["Al", 0.506, 0.6009, 0.8318], ["O", 0.3876, 0.5983, 0.8057], ["Al", 0.4978, 0.3308, 0.8693], ["O", 0.7521, 0.0096, 0.705], ["Si", 0.3154, 0.9949, 0.8764], ["Al", 0.1656, 0.8316, 0.7266], ["O", 0.6931, 0.4002, 0.8698], ["O", 0.7567, 0.6609, 0.7642], ["O", 0.7957, 0.0232, 0.8671], ["Si", 0.6253, 0.5073, 0.7774], ["Si", 0.4347, 0.9352, 0.7663], ["O", 0.8161, 0.1882, 0.9619], ["Si", 0.8348, 0.4042, 0.7762], ["N", 0.9456, 0.9817, 0.9613], ["O", 0.5292, 0.5115, 0.6589], ["N", 0.9996, 0.781, 0.8127], ["N", 0.7402, 0.2378, 0.7075], ["Al", 0.8344, 0.9844, 0.7813], ["O", 0.1386, 0.1554, 0.7084], ["Al", 0.4792, 0.336, 0.672], ["Si", 0.4363, 0.5516, 0.936], ["Si", 0.2, 0.6849, 0.8763], ["O", 0.1769, 0.8958, 0.9595], ["O", 0.5816, 0.9995, 0.6636], ["N", 0.0282, 0.9882, 0.655], ["Si", 0.5016, 0.8236, 0.6711], ["O", 0.9081, 0.1364, 0.7524], ["Si", 0.0193, 0.3525, 0.672], ["Al", 0.0955, 0.9552, 0.8357], ["O", 0.4307, 0.283, 0.7074], ["Al", 0.0557, 0.4133, 0.8489], ["O", 0.8098, 0.6946, 0.9606], ["O", 0.3199, 0.217, 0.6541], ["Al", 0.7978, 0.3757, 0.8439], ["N", 0.1661, 0.3458, 0.8619], ["O", 0.9941, 0.9797, 0.7711], ["O", 0.8017, 0.8611, 0.8158], ["Al", 0.1657, 0.6682, 0.6733], ["O", 0.2279, 0.0146, 0.808], ["N", 0.7102, 0.2048, 0.9105], ["Si", 0.8165, 0.8304, 0.9466], ["O", 0.8845, 0.4748, 0.8093], ["N", 0.4845, 0.0276, 0.7976], ["O", 0.9551, 0.4654, 0.7515], ["Al", 0.1468, 0.1569, 0.6702], ["Al", 0.661, 0.7809, 0.8945], ["O", 0.4889, 0.4575, 0.9588], ["O", 0.8521, 0.5, 0.915], ["O", 0.0463, 0.432, 0.9217], ["Si", 0.6682, 0.8504, 0.7213], ["Si", 0.993, 0.8318, 0.6675], ["O", 0.1802, 0.6597, 0.7952], ["Si", 0.253, 0.0296, 0.9384], ["O", 0.1465, 0.0717, 0.9212], ["N", 0.6424, 0.3373, 0.6619], ["N", 0.5886, 0.7806, 0.8536], ["Si", 0.0395, 0.1044, 0.9378], ["O", 0.719, 0.7402, 0.7079], ["O", 0.2757, 0.9097, 0.7586], ["N", 0.2961, 0.4248, 0.9157], ["O", 0.4705, 0.4525, 0.7651], ["N", 0.352, 0.177, 0.9586], ["Si", 0.7297, 0.9326, 0.8374], ["Si", 0.6702, 0.1619, 0.9471], ["Si", 0.7132, 0.3595, 0.9047], ["Si", 0.1024, 0.5186, 0.7319], ["O", 0.465, 0.2791, 0.7998], ["N", 0.3218, 0.6252, 0.8773], ["Si", 0.2886, 0.1546, 0.7212], ["Al", 0.1126, 0.8992, 0.7802], ["O", 0.1187, 0.2663, 0.9567], ["Si", 0.3534, 0.3009, 0.7814], ["N", 0.3412, 0.8541, 0.8682]]}, "definitions": "The barrier for holes is the channel's valence edge less the insulator's, and that for electrons is the insulator's conduction edge less the channel's. By our own rule, the glass's valence edge passes over one filled level for every 20 anions, which in oxides usually puts it 0.2 to 0.7 eV under the highest, and with nitrogen can put it further. Its conduction edge passes over up to as many empty levels that are spread over fewer than ten atoms.", "run_times": ["r²SCAN and HSE06 on the channel's crystal (4 atoms): 11 s on 16 vCPUs (Intel Xeon).", "melt, quench and vibrations of the glass with PET-MAD, 6 runs (123 atoms): 1,863 to 3,898 s each on 4 vCPUs (AMD EPYC).", "r²SCAN relaxation of the glass in the DFT code, 6 runs (123 atoms): 107 to 436 s each on 16 vCPUs (AMD EPYC, Intel Xeon).", "levels of the glass in the DFT code, once with HSE06 and twice with dielectric-dependent PBE0, 6 runs (123 atoms): 166 to 406 s each on 16 vCPUs (AMD EPYC, Intel Xeon).", "melt and quench of the insulator on the channel with PET-MAD, 10 runs (304 atoms): 1,419 to 1,683 s each on 16 vCPUs (AMD EPYC).", "r²SCAN relaxation of the stack in the DFT code, 10 runs (394 atoms): 332 to 1,007 s each on 16 vCPUs (Intel Xeon)."]}